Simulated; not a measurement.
{"formula": "Ba2CaIrO6", "space_group": "Fm-3m", "property": "phonon spectrum", "method": {"name": "harmonic phonons by finite displacements in r²SCAN", "program": "The DFT code for the forces and phonopy 4.13 for the interpolation, with our own scripts for the force constants and sums", "known_error": "In our tests of r²SCAN on magnetic insulators, mostly with a U, the highest optical frequency at Γ, without any longitudinal shift, was typically 1% from the measured one and at worst 35% (17 crystals), and the entropy, which lacks the spins' part, up to 22% too low (4)."}, "notes": ["The force constants are from frozen waves at 4 distinct wavevectors, on a superlattice that is at least 11 Å across.", "Its magnetic state has less symmetry than its space group, as has any distortion that comes with it, which can split modes, and where it makes two kinds of one named point, the softer is listed.", "The LO–TO splitting is from Born charges and ε∞ found by perturbation theory with PBEsol+U, on the crystal as relaxed in PBEsol+U, with a U of 2.5 eV on Ir, so the longitudinal modes and the highest frequency are less sure than the rest.", "The sums over the modes are given whether or not the crystal survives to each temperature, and leave out anharmonicity, thermal expansion and the spins' part.", "An instability between the calculated wavevectors could be missed, as could a weak one to a uniform strain.", "The Debye temperature is that of a Debye spectrum with the same mean frequency, and can lie far from the usual one, which rests on the sound waves.", "The dispersion's lines are in the reciprocal axes of the conventional cell, and run from Γ up to the wave that doubles the primitive cell. A point with * is interpolated, which is least sure for the lowest branches, and can make a real mode imaginary. At ζ = 0 the longitudinal modes have their shift for that direction. The moments make some equivalent directions unlike. Each line is only one of those, and its indices don't say which.", "The values leave out spin–orbit coupling.", "The remaining notes are on the crystal's structure and ground state.", "The magnetic orders were compared without spin–orbit coupling, which is strong on Ir, and can change which is lowest.", "r²SCAN can choose the wrong magnetic order, or give one to a crystal that really has none."], "caution": "Some of these results are doubtful; see the notes after them.", "structure": {"cell": {"a": 8.37}, "sites": [["Ba", "8c", 0.25, 0.25, 0.25], ["Ca", "4a", 0, 0, 0], ["Ir", "4b", 0.5, 0.5, 0.5], ["O", "24e", 0.2698, 0, 0]], "relaxed_in": "r²SCAN", "starting_structure": "a measured one from the Crystallography Open Database"}, "values": {"has_imaginary_modes": null, "highest_frequency_cm-1": 775, "optical_frequencies_at_gamma_cm-1": [15, 21, 21, 97, 98, 98, 98, 99, 99, 250, 250, 258, 271, 271, 272, 337, 337, 339, 366, 366, 366, 576, 585, 616, 616, 617, 775], "frequencies_at_zone_boundary_cm-1": {"X": [71, 74, 74, 74, 85, 85, 95, 95, 123, 125, 173, 173, 253, 253, 255, 273, 273, 285, 338, 338, 360, 360, 402, 418, 581, 612, 612, 629, 689, 740], "L": [80, 80, 80, 80, 82, 97, 106, 116, 116, 126, 127, 148, 237, 266, 267, 273, 282, 283, 340, 341, 351, 353, 401, 402, 600, 602, 604, 606, 746, 748]}, "dispersion_cm-1": {"(ζ, 0, 0)": {"ζ = 0": [0, 0, 0, 15, 21, 21, 97, 98, 98, 98, 99, 127, 250, 250, 258, 271, 272, 300, 337, 339, 366, 366, 366, 378, 576, 585, 615, 617, 688, 775], "ζ = 1/2*": [53, 54, 55, 86, 93, 93, 96, 97, 97, 115, 117, 146, 257, 263, 264, 266, 273, 273, 334, 336, 366, 367, 386, 397, 588, 597, 616, 617, 697, 768], "ζ = 1": [72, 73, 74, 76, 84, 85, 95, 98, 125, 127, 172, 173, 252, 255, 256, 280, 280, 281, 336, 339, 359, 362, 404, 416, 589, 612, 613, 628, 691, 749]}, "(ζ, ζ, 0)": {"ζ = 0": [0, 0, 0, 15, 21, 21, 97, 98, 98, 98, 99, 127, 250, 250, 258, 271, 272, 300, 337, 339, 366, 366, 366, 378, 576, 585, 615, 617, 688, 775], "ζ = 1/2*": [63, 74, 83, 85, 93, 101, 105, 113, 114, 120, 129, 141, 247, 263, 267, 270, 272, 292, 337, 339, 355, 356, 402, 402, 597, 598, 601, 621, 721, 756], "ζ = 1": [71, 74, 74, 74, 85, 85, 95, 95, 123, 125, 173, 173, 253, 253, 255, 273, 273, 285, 338, 338, 360, 360, 402, 418, 581, 612, 612, 629, 689, 740]}, "(ζ, ζ, ζ)": {"ζ = 0": [0, 0, 0, 15, 21, 21, 97, 98, 98, 98, 99, 127, 250, 250, 258, 271, 272, 300, 337, 338, 366, 366, 366, 379, 576, 585, 615, 616, 689, 775], "ζ = 1/4*": [53, 53, 73, 80, 89, 90, 92, 93, 94, 107, 107, 126, 245, 266, 267, 270, 272, 287, 334, 335, 362, 363, 385, 391, 586, 593, 611, 613, 708, 771], "ζ = 1/2": [80, 80, 80, 80, 82, 97, 106, 116, 116, 126, 127, 148, 237, 266, 267, 273, 282, 283, 340, 341, 351, 353, 401, 402, 600, 602, 604, 606, 746, 748]}}, "density_of_states": {"bin_width_cm-1": 40, "percent_of_modes": [0, 9, 21, 9, 1, 0, 16, 4, 11, 4, 4, 0, 0, 0, 5, 9, 0, 2, 4, 1]}, "mean_frequency_cm-1": 296, "mean_frequency_by_element_cm-1": {"Ba": 89, "Ca": 267, "Ir": 204, "O": 386}, "debye_temperature_of_the_mean_frequency_K": 569, "widest_gap_cm-1": 158, "branch_groups": [{"branches": 12, "range_cm-1": [0, 173], "kinetic_energy_percent": {"Ba": 49, "O": 32, "Ir": 17}}, {"branches": 6, "range_cm-1": [237, 300], "kinetic_energy_percent": {"O": 55, "Ca": 43}}, {"branches": 6, "range_cm-1": [333, 418], "kinetic_energy_percent": {"O": 85, "Ir": 11}}, {"branches": 4, "range_cm-1": [576, 629], "kinetic_energy_percent": {"O": 96}}, {"branches": 2, "range_cm-1": [688, 775], "kinetic_energy_percent": {"O": 97}}], "zero_point_energy_meV_per_atom": 55.1, "vibrational_free_energy_meV_per_atom": {"50 K": 55, "100 K": 52, "200 K": 38, "298 K": 16, "600 K": -90, "1000 K": -288}, "vibrational_entropy_J_per_K_mol_atoms": {"50 K": 2.7, "100 K": 8.3, "200 K": 18.0, "298 K": 25.5, "600 K": 41.0, "1000 K": 53.3}, "isochoric_heat_capacity_J_per_K_mol_atoms": {"50 K": 5.5, "100 K": 10.8, "200 K": 17.2, "298 K": 20.3, "600 K": 23.5, "1000 K": 24.4}, "isochoric_specific_heat_at_298_K_J_per_g_K": 0.337, "mean_on_site_force_constant_N_per_m": {"Ba": 74, "Ca": 179, "Ir": 750, "O": 180}, "rms_displacement_along_one_axis_at_298_K_Å": null, "rms_displacement_along_one_axis_at_0_K_Å": null}, "ground_state": {"method": "r²SCAN", "program": "dft", "energy_above_hull_meV_per_atom": 0, "magnetic_order": "antiferromagnetic"}, "notes_on_the_results": {"notes": ["The mode of 15 cm⁻¹ at Γ is within the calculation's noise of zero, and so might be imaginary.", "The optical frequencies at Γ are without the shift of the longitudinal modes, which takes none above the highest.", "The zone's boundary is listed only where a wave doubles the cell. The softest mode there has 100% of its kinetic energy on Ba, and moves the atoms mostly along the wavevector. Ba moves furthest.", "A mode at Γ or on the zone's boundary is too soft, beside the calculation's noise, to be sure of its frequency or that it's real, so the displacements are unsettled and may be far off, and the sums at 50 to 200 K are less sure than the rest.", "The forces are those of its calculated antiferromagnetic order at 0 K.", "The remaining notes are on the crystal's structure and ground state.", "Without a U, the gap in r²SCAN of a compound with moments on an open d shell can be several times too narrow."]}, "run_times": {"this_property": ["r²SCAN single point, 30 runs (spin-polarised): from 25 s (20 atoms, 256 k-points) to 1.9 min (40 atoms, 128 k-points) on 16 vCPUs (AMD EPYC), summing to 33 min.", "PBEsol+U single point, 13 runs (20 atoms, spin-polarised): from 10 s (36 k-points) to 43 s (150 k-points) on 4 vCPUs (AMD EPYC), summing to 3.9 min.", "PBEsol+U single point (20 atoms, 256 k-points, spin-polarised): 12 s on 16 vCPUs (AMD EPYC).", "PBEsol+U search for the lowest filling of the orbitals, 2 runs (20 atoms, 8 k-points, spin-polarised, light settings): 5 to 7 s each on 4 vCPUs (AMD EPYC).", "PBEsol+U relaxation (20 atoms, 64 k-points, spin-polarised, 5 steps): 12 s on 16 vCPUs (AMD EPYC).", "PBEsol+U single point with band energies, 2 runs (20 atoms, 150 k-points, spin-polarised): 20 s (bands at 68 k-points) and 20 s (bands at 12 k-points) on 16 vCPUs (AMD EPYC).", "PBEsol+U DFPT permittivity and Born charges with their ground state (20 atoms, 150 k-points, 600-point k-mesh for the field's response in a reduced basis, spin-polarised): 5.5 min on 16 vCPUs (AMD EPYC).", "phonopy, phonon spectrum and thermal properties from given force constants (10 atoms): 3 s on 4 vCPUs (AMD EPYC).", "phonopy, phonon density of states from given force constants (10 atoms): 2 s on 4 vCPUs (AMD EPYC).", "phonopy, phonon dispersion from given force constants (10 atoms): 1 s on 4 vCPUs (AMD EPYC).", "Together these used 11 vCPU-hours."]}}